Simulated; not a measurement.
{"material": "monolayer MoTe₂ on Tl(10-10)", "family": "contacts to monolayer semiconductors", "design": {"channel": "MoTe2", "contact": "Tl", "face": "(10-10)"}, "system": "monolayer MoTe₂ on Tl(10-10)", "channel": "MoTe₂", "contact": "Tl", "contact_structure": "hcp", "contact_face": "(10-10)", "method": "One unstrained sheet on a slab of the contact, relaxed in r²SCAN+rVV10 by our DFT code, with 0.1 eV of Gaussian smearing, from a structure that the learned potential PET-MAD had chosen and relaxed. The free sheet's HSE06 band edges, with spin–orbit shifts from r²SCAN in VASP, are placed by the electrostatic potential at the sheet's innermost atoms. The values are the cells' weighted mean.", "check_against_measurements": {"summary": "Against published spectra of 18 monolayers on clean conductors (such as those of Bruix et al.), hole barriers were 0.20 eV off (root mean square, and 0.64 at worst), and the change from one channel to another 0.13 eV off, while three monolayer transistors' electron barriers (Xing et al. and Liu et al.) were 0.16 to 0.63 eV under the calculated ones. The change from one contact to another is much less sure: in those spectra it was 0.23 eV off, no better than predicting no change (0.20), and in devices, mostly of thicker flakes that were calculated as one sheet, it was 0.34 eV off against 0.42, a gain that rests on one laboratory's series, with only 5 of 14 large calculated changes measured at half their size or more. One more measured contact gave no result, as its relaxation didn't settle. A later comparison, with one spectrum each of MoSSe, WSSe, PtTe₂, phosphorene, arsenene and PbI₂ (such as that of Sakano et al.), was worse: their hole barriers were 0.38 eV off (0.73 for phosphorene), and a change of channel 0.41 eV, against 0.73 for predicting none. Beyond those, only the dichalcogenides of Mo and W, PtSe₂, InSe and GaSe were compared. The other properties, the metallic compounds and most of the other contacts weren't.", "properties": {"electron barrier": {"bar": "missed, with an error of 0.23 eV in a change of contact in spectra, against 0.20 for predicting no change, though it met the bar in devices and, over all the spectra, for a change of channel", "least_change_taken_as_resolved": "0.45 eV"}, "hole barrier": {"bar": "missed, with an error of 0.23 eV in a change of contact in spectra, against 0.20 for predicting no change, though it met the bar in devices and, over all the spectra, for a change of channel", "least_change_taken_as_resolved": "0.45 eV"}}, "failed": {"a barrier's change between two contacts, against spectra": "an error in a change of 0.23 eV, against a bar of 0.40 and 0.20 for predicting no change, though it beat that against devices"}}, "limits": "This is an ideal, clean and static contact to an undoped sheet, unlike a metal that is evaporated straight onto one. The free sheet's edges are moved rigidly, which leaves out the contact's screening of the gap and the mixing of their states. Barriers read from transistors can be far lower. Only pure Fe, Co and Ni have spin, and no charge density wave is looked for. The sheet can shift one thin slab's work function by up to about 0.3 eV.", "definitions": "The electron barrier is the sheet's conduction edge less the Fermi level, and the hole barrier the Fermi level less its valence edge. The spacing is between the two facing planes of atoms. The work of separation parts the two without letting either relax.", "free_sheet": {"structure": "2H", "lattice_A": [3.539, 3.539], "ionisation_energy_eV": 5.079, "electron_affinity_eV": 3.703}, "values": {"electron_barrier_eV": 0.345, "hole_barrier_eV": 1.031, "work_function_of_slab_underside_eV": 3.665, "vacuum_level_change_on_adding_sheet_eV": 0.383, "rigid_work_of_separation_J_per_m2": 0.414, "spacing_between_outer_planes_A": 3.168}, "cells": [{"contact_thickness": "6 planes", "contact_strains": [0.0123, -0.021], "area_A2": 227.75, "weight": 0.5, "values": {"electron_barrier_eV": 0.392, "hole_barrier_eV": 0.984, "work_function_of_slab_underside_eV": 3.71, "vacuum_level_change_on_adding_sheet_eV": 0.385, "rigid_work_of_separation_J_per_m2": 0.418, "spacing_between_outer_planes_A": 3.144}, "largest_force_eV_per_A": 0.02, "structure_from_learned_potential": {"cell_A": [[-3.539, 12.259, 0.0], [-15.925, -9.194, 0.0], [0.0, 0.0, 27.503]], "symbols": ["Mo", "Te", "Te", "Mo", "Te", "Te", "Mo", "Te", "Te", "Mo", "Te", "Te", "Mo", "Te", "Te", "Mo", "Te", "Te", "Mo", "Te", "Te", "Mo", "Te", "Te", "Mo", "Te", "Te", "Mo", "Te", "Te", "Mo", "Te", "Te", "Mo", "Te", "Te", "Mo", "Te", "Te", "Mo", "Te", "Te", "Mo", "Te", "Te", "Mo", "Te", "Te", "Mo", "Te", "Te", "Mo", "Te", "Te", "Mo", "Te", "Te", "Mo", "Te", "Te", "Mo", "Te", "Te", "Tl", "Tl", "Tl", "Tl", "Tl", "Tl", "Tl", "Tl", "Tl", "Tl", "Tl", "Tl", "Tl", "Tl", "Tl", "Tl", "Tl", "Tl", "Tl", "Tl", "Tl", "Tl", "Tl", "Tl", "Tl", "Tl", "Tl", "Tl", "Tl", "Tl", "Tl", "Tl", "Tl", "Tl", "Tl", "Tl", "Tl", "Tl", "Tl", "Tl", "Tl", "Tl", "Tl", "Tl", "Tl", "Tl", "Tl", "Tl", "Tl", "Tl", "Tl", "Tl", "Tl", "Tl", "Tl", "Tl", "Tl", "Tl", "Tl", "Tl", "Tl", "Tl", "Tl", "Tl", "Tl", "Tl", "Tl", "Tl", "Tl", "Tl", "Tl", "Tl"], "positions_A": [[-31.567, -4.572, 18.703], [-31.566, -2.526, 20.489], [-31.567, -2.527, 16.909], [-33.343, -1.498, 18.696], [-33.331, 0.535, 20.497], [-33.334, 0.537, 16.877], [-35.089, 1.567, 18.707], [-35.099, 3.611, 20.494], [-35.102, 3.619, 16.915], [-28.03, -4.559, 18.694], [-28.025, -2.527, 20.496], [-28.028, -2.522, 16.875], [-29.788, -1.508, 18.702], [-29.795, 0.538, 20.49], [-29.796, 0.539, 16.909], [-31.575, 1.558, 18.698], [-31.567, 3.596, 20.495], [-31.561, 3.595, 16.889], [-33.325, 4.635, 18.699], [-33.331, 6.672, 20.493], [-33.336, 6.679, 16.888], [-26.271, -1.496, 18.698], [-26.26, 0.536, 20.5], [-26.256, 0.539, 16.88], [-28.018, 1.561, 18.702], [-28.024, 3.602, 20.494], [-28.025, 3.604, 16.9], [-29.801, 4.613, 18.704], [-29.802, 6.661, 20.493], [-29.792, 6.654, 16.914], [-22.71, -1.508, 18.709], [-22.72, 0.542, 20.494], [-22.726, 0.538, 16.923], [-24.502, 1.564, 18.706], [-24.494, 3.602, 20.5], [-24.48, 3.603, 16.901], [-26.255, 4.632, 18.701], [-26.255, 6.666, 20.5], [-26.255, 6.669, 16.885], [-28.022, 7.678, 18.709], [-28.031, 9.731, 20.494], [-28.03, 9.723, 16.93], [-20.943, 1.565, 18.702], [-20.946, 3.606, 20.496], [-20.957, 3.61, 16.9], [-22.723, 4.626, 18.713], [-22.721, 6.672, 20.5], [-22.71, 6.674, 16.926], [-24.497, 7.698, 18.702], [-24.487, 9.732, 20.503], [-24.489, 9.734, 16.882], [-17.422, 1.561, 18.704], [-17.413, 3.603, 20.493], [-17.413, 3.601, 16.899], [-19.181, 4.635, 18.698], [-19.174, 6.668, 20.498], [-19.183, 6.673, 16.882], [-20.94, 7.693, 18.714], [-20.946, 9.741, 20.498], [-20.943, 9.747, 16.931], [-22.731, 10.762, 18.704], [-22.72, 12.797, 20.5], [-22.722, 12.798, 16.884], [-13.589, -6.696, 13.816], [-11.257, -4.057, 13.795], [-15.285, -0.576, 13.732], [-8.893, -1.442, 13.803], [-12.99, 2.074, 13.781], [-6.554, 1.091, 13.774], [-10.699, 4.706, 13.732], [0.025, -0.065, 13.779], [-4.187, 3.556, 13.709], [-8.304, 7.246, 13.681], [-1.78, 6.054, 13.691], [-5.866, 9.701, 13.703], [-0.914, 2.987, 13.083], [-14.47, -3.652, 13.073], [-2.601, 9.135, 13.117], [-12.091, -1.008, 13.014], [-16.2, 2.513, 13.046], [-9.786, 1.618, 13.034], [-13.911, 5.15, 13.031], [-3.259, 0.499, 13.096], [-7.45, 4.165, 13.12], [-8.015, -4.494, 13.081], [-5.032, 6.632, 13.149], [-5.619, -1.961, 13.081], [-14.745, -7.917, 10.736], [-12.386, -5.363, 10.736], [-16.514, -1.788, 10.736], [-10.027, -2.809, 10.736], [-14.155, 0.766, 10.736], [-7.667, -0.255, 10.736], [-11.796, 3.32, 10.736], [-4.718, 10.982, 10.736], [-5.308, 2.298, 10.736], [-9.437, 5.874, 10.736], [-2.949, 4.852, 10.736], [-7.078, 8.428, 10.736], [-2.064, 1.788, 10.055], [-15.63, -4.852, 10.055], [-3.834, 7.917, 10.055], [-13.27, -2.298, 10.055], [-17.399, 1.277, 10.055], [-10.911, 0.255, 10.055], [-15.04, 3.831, 10.055], [-4.424, -0.766, 10.055], [-8.552, 2.809, 10.055], [-12.681, 6.385, 10.055], [-6.193, 5.363, 10.055], [-6.783, -3.32, 10.055], [-3.539, 12.259, 7.781], [-13.565, -6.64, 7.781], [-1.769, 6.129, 7.781], [-11.206, -4.086, 7.781], [-15.335, -0.511, 7.781], [-8.847, -1.532, 7.781], [-12.976, 2.043, 7.781], [-5.898, 9.705, 7.781], [-6.488, 1.022, 7.781], [-10.616, 4.597, 7.781], [-4.129, 3.576, 7.781], [-8.257, 7.151, 7.781], [-3.244, 0.511, 7.0], [-0.885, 3.065, 7.0], [-5.013, 6.64, 7.0], [-14.45, -3.576, 7.0], [-2.654, 9.194, 7.0], [-12.091, -1.022, 7.0], [-16.22, 2.554, 7.0], [-5.603, -2.043, 7.0], [-9.732, 1.532, 7.0], [-13.86, 5.108, 7.0], [-7.372, 4.086, 7.0], [-7.962, -4.597, 7.0]]}, "structure_after_dft": {"cell_A": [[-3.539, 12.259, 0.0], [-15.925, -9.194, 0.0], [0.0, 0.0, 27.503]], "symbols": ["Mo", "Te", "Te", "Mo", "Te", "Te", "Mo", "Te", "Te", "Mo", "Te", "Te", "Mo", "Te", "Te", "Mo", "Te", "Te", "Mo", "Te", "Te", "Mo", "Te", "Te", "Mo", "Te", "Te", "Mo", "Te", "Te", "Mo", "Te", "Te", "Mo", "Te", "Te", "Mo", "Te", "Te", "Mo", "Te", "Te", "Mo", "Te", "Te", "Mo", "Te", "Te", "Mo", "Te", "Te", "Mo", "Te", "Te", "Mo", "Te", "Te", "Mo", "Te", "Te", "Mo", "Te", "Te", "Tl", "Tl", "Tl", "Tl", "Tl", "Tl", "Tl", "Tl", "Tl", "Tl", "Tl", "Tl", "Tl", "Tl", "Tl", "Tl", "Tl", "Tl", "Tl", "Tl", "Tl", "Tl", "Tl", "Tl", "Tl", "Tl", "Tl", "Tl", "Tl", "Tl", "Tl", "Tl", "Tl", "Tl", "Tl", "Tl", "Tl", "Tl", "Tl", "Tl", "Tl", "Tl", "Tl", "Tl", "Tl", "Tl", "Tl", "Tl", "Tl", "Tl", "Tl", "Tl", "Tl", "Tl", "Tl", "Tl", "Tl", "Tl", "Tl", "Tl", "Tl", "Tl", "Tl", "Tl", "Tl", "Tl", "Tl", "Tl", "Tl", "Tl", "Tl", "Tl"], "positions_A": [[-31.568, -4.574, 18.717], [-31.568, -2.524, 20.502], [-31.566, -2.527, 16.925], [-33.342, -1.499, 18.705], [-33.333, 0.533, 20.515], [-33.336, 0.544, 16.895], [-35.086, 1.571, 18.723], [-35.103, 3.618, 20.511], [-35.105, 3.62, 16.937], [-28.029, -4.563, 18.711], [-28.03, -2.53, 20.515], [-28.027, -2.528, 16.895], [-29.787, -1.509, 18.715], [-29.795, 0.537, 20.507], [-29.794, 0.541, 16.929], [-31.574, 1.553, 18.717], [-31.572, 3.595, 20.516], [-31.564, 3.596, 16.916], [-33.326, 4.636, 18.715], [-33.334, 6.674, 20.512], [-33.335, 6.675, 16.908], [-26.273, -1.503, 18.716], [-26.266, 0.532, 20.522], [-26.261, 0.537, 16.905], [-28.018, 1.562, 18.719], [-28.02, 3.6, 20.519], [-28.022, 3.605, 16.921], [-29.798, 4.606, 18.729], [-29.805, 6.66, 20.514], [-29.793, 6.65, 16.942], [-22.71, -1.512, 18.723], [-22.72, 0.541, 20.511], [-22.736, 0.537, 16.946], [-24.507, 1.558, 18.729], [-24.493, 3.603, 20.524], [-24.485, 3.602, 16.931], [-26.254, 4.632, 18.721], [-26.25, 6.665, 20.526], [-26.251, 6.665, 16.908], [-28.018, 7.668, 18.73], [-28.034, 9.729, 20.51], [-28.033, 9.717, 16.957], [-20.946, 1.566, 18.713], [-20.942, 3.607, 20.512], [-20.962, 3.61, 16.915], [-22.721, 4.622, 18.734], [-22.716, 6.677, 20.517], [-22.707, 6.674, 16.954], [-24.495, 7.698, 18.72], [-24.488, 9.733, 20.523], [-24.49, 9.733, 16.906], [-17.428, 1.56, 18.721], [-17.419, 3.609, 20.507], [-17.416, 3.601, 16.913], [-19.182, 4.635, 18.704], [-19.169, 6.668, 20.513], [-19.182, 6.675, 16.893], [-20.932, 7.694, 18.73], [-20.945, 9.748, 20.512], [-20.943, 9.748, 16.957], [-22.735, 10.763, 18.721], [-22.728, 12.802, 20.518], [-22.729, 12.8, 16.903], [-13.615, -6.691, 13.837], [-11.256, -4.067, 13.805], [-15.242, -0.597, 13.758], [-8.846, -1.473, 13.83], [-12.956, 2.061, 13.818], [-6.544, 1.079, 13.827], [-10.696, 4.707, 13.759], [0.054, -0.081, 13.839], [-4.217, 3.551, 13.739], [-8.293, 7.257, 13.693], [-1.771, 6.035, 13.696], [-5.811, 9.698, 13.74], [-0.928, 2.956, 12.976], [-14.467, -3.665, 12.957], [-2.569, 9.142, 12.986], [-12.053, -1.017, 12.919], [-16.178, 2.516, 12.954], [-9.76, 1.583, 12.935], [-13.915, 5.13, 12.944], [-3.246, 0.493, 12.981], [-7.457, 4.133, 12.984], [-8.01, -4.506, 12.963], [-5.03, 6.625, 13.012], [-5.589, -1.948, 12.968], [-14.745, -7.917, 10.816], [-12.386, -5.363, 10.816], [-16.514, -1.788, 10.816], [-10.027, -2.809, 10.816], [-14.155, 0.766, 10.816], [-7.667, -0.255, 10.816], [-11.796, 3.32, 10.816], [-4.718, 10.982, 10.816], [-5.308, 2.298, 10.816], [-9.437, 5.874, 10.816], [-2.949, 4.852, 10.816], [-7.078, 8.428, 10.816], [-2.064, 1.788, 9.935], [-15.63, -4.852, 9.935], [-3.834, 7.917, 9.935], [-13.27, -2.298, 9.935], [-17.399, 1.277, 9.935], [-10.911, 0.255, 9.935], [-15.04, 3.831, 9.935], [-4.424, -0.766, 9.935], [-8.552, 2.809, 9.935], [-12.681, 6.385, 9.935], [-6.193, 5.363, 9.935], [-6.783, -3.32, 9.935], [-3.539, 12.259, 7.831], [-13.565, -6.64, 7.831], [-1.769, 6.129, 7.831], [-11.206, -4.086, 7.831], [-15.335, -0.511, 7.831], [-8.847, -1.532, 7.831], [-12.976, 2.043, 7.831], [-5.898, 9.705, 7.831], [-6.488, 1.022, 7.831], [-10.616, 4.597, 7.831], [-4.129, 3.576, 7.831], [-8.257, 7.151, 7.831], [-3.244, 0.511, 6.961], [-0.885, 3.065, 6.961], [-5.013, 6.64, 6.961], [-14.45, -3.576, 6.961], [-2.654, 9.194, 6.961], [-12.091, -1.022, 6.961], [-16.22, 2.554, 6.961], [-5.603, -2.043, 6.961], [-9.732, 1.532, 6.961], [-13.86, 5.108, 6.961], [-7.372, 4.086, 6.961], [-7.962, -4.597, 6.961]]}}, {"contact_thickness": "8 planes", "contact_strains": [0.0123, -0.021], "area_A2": 227.75, "weight": 0.5, "values": {"electron_barrier_eV": 0.297, "hole_barrier_eV": 1.078, "work_function_of_slab_underside_eV": 3.62, "vacuum_level_change_on_adding_sheet_eV": 0.382, "rigid_work_of_separation_J_per_m2": 0.409, "spacing_between_outer_planes_A": 3.193}, "largest_force_eV_per_A": 0.034, "structure_from_learned_potential": {"cell_A": [[-3.539, 12.259, 0.0], [-15.925, -9.194, 0.0], [0.0, 0.0, 30.679]], "symbols": ["Mo", "Te", "Te", "Mo", "Te", "Te", "Mo", "Te", "Te", "Mo", "Te", "Te", "Mo", "Te", "Te", "Mo", "Te", "Te", "Mo", "Te", "Te", "Mo", "Te", "Te", "Mo", "Te", "Te", "Mo", "Te", "Te", "Mo", "Te", "Te", "Mo", "Te", "Te", "Mo", "Te", "Te", "Mo", "Te", "Te", "Mo", "Te", "Te", "Mo", "Te", "Te", "Mo", "Te", "Te", "Mo", "Te", "Te", "Mo", "Te", "Te", "Mo", "Te", "Te", "Mo", "Te", "Te", "Tl", "Tl", "Tl", "Tl", "Tl", "Tl", "Tl", "Tl", "Tl", "Tl", "Tl", "Tl", "Tl", "Tl", "Tl", "Tl", "Tl", "Tl", "Tl", "Tl", "Tl", "Tl", "Tl", "Tl", "Tl", "Tl", "Tl", "Tl", "Tl", "Tl", "Tl", "Tl", "Tl", "Tl", "Tl", "Tl", "Tl", "Tl", "Tl", "Tl", "Tl", "Tl", "Tl", "Tl", "Tl", "Tl", "Tl", "Tl", "Tl", "Tl", "Tl", "Tl", "Tl", "Tl", "Tl", "Tl", "Tl", "Tl", "Tl", "Tl", "Tl", "Tl", "Tl", "Tl", "Tl", "Tl", "Tl", "Tl", "Tl", "Tl", "Tl", "Tl", "Tl", "Tl", "Tl", "Tl", "Tl", "Tl", "Tl", "Tl", "Tl", "Tl", "Tl", "Tl", "Tl", "Tl", "Tl", "Tl", "Tl", "Tl", "Tl", "Tl", "Tl", "Tl", "Tl", "Tl"], "positions_A": [[-31.567, -4.566, 21.88], [-31.567, -2.519, 23.665], [-31.566, -2.521, 20.086], [-33.344, -1.492, 21.871], [-33.331, 0.54, 23.674], [-33.334, 0.542, 20.052], [-35.088, 1.572, 21.884], [-35.099, 3.618, 23.67], [-35.102, 3.624, 20.094], [-28.031, -4.551, 21.872], [-28.025, -2.519, 23.673], [-28.028, -2.514, 20.051], [-29.788, -1.501, 21.879], [-29.795, 0.545, 23.666], [-29.797, 0.546, 20.087], [-31.576, 1.564, 21.875], [-31.567, 3.601, 23.673], [-31.56, 3.601, 20.066], [-33.324, 4.642, 21.876], [-33.331, 6.679, 23.67], [-33.336, 6.686, 20.066], [-26.271, -1.487, 21.874], [-26.259, 0.544, 23.676], [-26.256, 0.548, 20.054], [-28.017, 1.568, 21.878], [-28.023, 3.608, 23.671], [-28.026, 3.612, 20.077], [-29.801, 4.619, 21.882], [-29.802, 6.668, 23.67], [-29.793, 6.662, 20.092], [-22.71, -1.503, 21.884], [-22.72, 0.547, 23.668], [-22.726, 0.543, 20.099], [-24.502, 1.572, 21.88], [-24.492, 3.61, 23.675], [-24.48, 3.61, 20.075], [-26.255, 4.639, 21.876], [-26.254, 6.672, 23.677], [-26.258, 6.677, 20.059], [-28.022, 7.684, 21.886], [-28.032, 9.738, 23.669], [-28.03, 9.73, 20.106], [-20.942, 1.57, 21.876], [-20.947, 3.611, 23.67], [-20.958, 3.614, 20.073], [-22.723, 4.633, 21.886], [-22.72, 6.68, 23.674], [-22.711, 6.68, 20.102], [-24.498, 7.705, 21.877], [-24.487, 9.737, 23.679], [-24.489, 9.74, 20.055], [-17.422, 1.568, 21.88], [-17.414, 3.61, 23.67], [-17.411, 3.606, 20.074], [-19.182, 4.639, 21.871], [-19.175, 6.673, 23.672], [-19.185, 6.677, 20.055], [-20.939, 7.699, 21.887], [-20.946, 9.748, 23.673], [-20.944, 9.752, 20.108], [-22.732, 10.769, 21.879], [-22.722, 12.803, 23.676], [-22.719, 12.803, 20.058], [-13.572, -6.673, 16.996], [-11.256, -4.03, 16.988], [-15.3, -0.549, 16.922], [-8.906, -1.408, 16.993], [-12.984, 2.102, 16.977], [-6.551, 1.12, 16.965], [-10.681, 4.737, 16.926], [0.029, -0.044, 16.969], [-4.169, 3.571, 16.894], [-8.308, 7.285, 16.867], [-1.779, 6.066, 16.875], [-5.881, 9.732, 16.893], [-0.891, 3.006, 16.268], [-14.46, -3.619, 16.262], [-2.611, 9.156, 16.319], [-12.094, -0.972, 16.187], [-16.191, 2.538, 16.223], [-9.772, 1.659, 16.209], [-13.89, 5.176, 16.201], [-3.251, 0.523, 16.283], [-7.424, 4.202, 16.32], [-8.015, -4.462, 16.271], [-5.026, 6.658, 16.363], [-5.629, -1.925, 16.259], [-14.745, -7.917, 13.945], [-12.386, -5.363, 13.945], [-16.514, -1.788, 13.945], [-10.027, -2.809, 13.945], [-14.155, 0.766, 13.945], [-7.667, -0.255, 13.945], [-11.796, 3.32, 13.945], [-4.718, 10.982, 13.945], [-5.308, 2.298, 13.945], [-9.437, 5.874, 13.945], [-2.949, 4.852, 13.945], [-7.078, 8.428, 13.945], [-2.064, 1.788, 13.136], [-15.63, -4.852, 13.136], [-3.834, 7.917, 13.136], [-13.27, -2.298, 13.136], [-17.399, 1.277, 13.136], [-10.911, 0.255, 13.136], [-15.04, 3.831, 13.136], [-4.424, -0.766, 13.136], [-8.552, 2.809, 13.136], [-12.681, 6.385, 13.136], [-6.193, 5.363, 13.136], [-6.783, -3.32, 13.136], [-3.539, 12.259, 10.97], [-13.565, -6.64, 10.97], [-1.769, 6.129, 10.97], [-11.206, -4.086, 10.97], [-15.335, -0.511, 10.97], [-8.847, -1.532, 10.97], [-12.976, 2.043, 10.97], [-5.898, 9.705, 10.97], [-6.488, 1.022, 10.97], [-10.616, 4.597, 10.97], [-4.129, 3.576, 10.97], [-8.257, 7.151, 10.97], [-3.244, 0.511, 10.084], [-0.885, 3.065, 10.084], [-5.013, 6.64, 10.084], [-14.45, -3.576, 10.084], [-2.654, 9.194, 10.084], [-12.091, -1.022, 10.084], [-16.22, 2.554, 10.084], [-5.603, -2.043, 10.084], [-9.732, 1.532, 10.084], [-13.86, 5.108, 10.084], [-7.372, 4.086, 10.084], [-7.962, -4.597, 10.084], [-4.718, 10.982, 7.941], [-14.745, -7.917, 7.941], [-2.949, 4.852, 7.941], [-12.386, -5.363, 7.941], [-16.514, -1.788, 7.941], [-10.027, -2.809, 7.941], [-14.155, 0.766, 7.941], [-7.078, 8.428, 7.941], [-7.667, -0.255, 7.941], [-11.796, 3.32, 7.941], [-5.308, 2.298, 7.941], [-9.437, 5.874, 7.941], [-4.424, -0.766, 7.0], [-2.064, 1.788, 7.0], [-6.193, 5.363, 7.0], [-15.63, -4.852, 7.0], [-3.834, 7.917, 7.0], [-13.27, -2.298, 7.0], [-17.399, 1.277, 7.0], [-6.783, -3.32, 7.0], [-10.911, 0.255, 7.0], [-15.04, 3.831, 7.0], [-8.552, 2.809, 7.0], [-12.681, 6.385, 7.0]]}, "structure_after_dft": {"cell_A": [[-3.539, 12.259, 0.0], [-15.925, -9.194, 0.0], [0.0, 0.0, 30.679]], "symbols": ["Mo", "Te", "Te", "Mo", "Te", "Te", "Mo", "Te", "Te", "Mo", "Te", "Te", "Mo", "Te", "Te", "Mo", "Te", "Te", "Mo", "Te", "Te", "Mo", "Te", "Te", "Mo", "Te", "Te", "Mo", "Te", "Te", "Mo", "Te", "Te", "Mo", "Te", "Te", "Mo", "Te", "Te", "Mo", "Te", "Te", "Mo", "Te", "Te", "Mo", "Te", "Te", "Mo", "Te", "Te", "Mo", "Te", "Te", "Mo", "Te", "Te", "Mo", "Te", "Te", "Mo", "Te", "Te", "Tl", "Tl", "Tl", "Tl", "Tl", "Tl", "Tl", "Tl", "Tl", "Tl", "Tl", "Tl", "Tl", "Tl", "Tl", "Tl", "Tl", "Tl", "Tl", "Tl", "Tl", "Tl", "Tl", "Tl", "Tl", "Tl", "Tl", "Tl", "Tl", "Tl", "Tl", "Tl", "Tl", "Tl", "Tl", "Tl", "Tl", "Tl", "Tl", "Tl", "Tl", "Tl", "Tl", "Tl", "Tl", "Tl", "Tl", "Tl", "Tl", "Tl", "Tl", "Tl", "Tl", "Tl", "Tl", "Tl", "Tl", "Tl", "Tl", "Tl", "Tl", "Tl", "Tl", "Tl", "Tl", "Tl", "Tl", "Tl", "Tl", "Tl", "Tl", "Tl", "Tl", "Tl", "Tl", "Tl", "Tl", "Tl", "Tl", "Tl", "Tl", "Tl", "Tl", "Tl", "Tl", "Tl", "Tl", "Tl", "Tl", "Tl", "Tl", "Tl", "Tl", "Tl", "Tl", "Tl"], "positions_A": [[-31.569, -4.568, 21.877], [-31.569, -2.516, 23.661], [-31.566, -2.519, 20.084], [-33.345, -1.489, 21.869], [-33.332, 0.54, 23.681], [-33.337, 0.548, 20.058], [-35.081, 1.577, 21.884], [-35.103, 3.627, 23.67], [-35.103, 3.629, 20.101], [-28.028, -4.552, 21.875], [-28.029, -2.52, 23.681], [-28.025, -2.52, 20.06], [-29.784, -1.503, 21.876], [-29.794, 0.546, 23.664], [-29.793, 0.547, 20.088], [-31.578, 1.56, 21.877], [-31.572, 3.6, 23.678], [-31.566, 3.601, 20.077], [-33.322, 4.645, 21.877], [-33.334, 6.683, 23.674], [-33.333, 6.685, 20.074], [-26.274, -1.493, 21.88], [-26.266, 0.541, 23.686], [-26.259, 0.541, 20.065], [-28.013, 1.569, 21.876], [-28.02, 3.608, 23.675], [-28.023, 3.613, 20.08], [-29.801, 4.611, 21.888], [-29.805, 6.665, 23.674], [-29.795, 6.656, 20.103], [-22.706, -1.507, 21.884], [-22.719, 0.55, 23.669], [-22.734, 0.544, 20.108], [-24.509, 1.565, 21.888], [-24.495, 3.61, 23.682], [-24.485, 3.608, 20.088], [-26.252, 4.641, 21.878], [-26.249, 6.672, 23.685], [-26.253, 6.676, 20.071], [-28.019, 7.674, 21.891], [-28.033, 9.736, 23.67], [-28.033, 9.724, 20.119], [-20.942, 1.573, 21.873], [-20.942, 3.615, 23.672], [-20.961, 3.619, 20.079], [-22.722, 4.627, 21.892], [-22.718, 6.683, 23.676], [-22.708, 6.681, 20.113], [-24.495, 7.708, 21.88], [-24.487, 9.74, 23.686], [-24.49, 9.74, 20.065], [-17.43, 1.569, 21.88], [-17.419, 3.616, 23.668], [-17.416, 3.61, 20.071], [-19.181, 4.646, 21.867], [-19.17, 6.676, 23.678], [-19.184, 6.684, 20.059], [-20.931, 7.698, 21.891], [-20.946, 9.756, 23.671], [-20.942, 9.756, 20.119], [-22.738, 10.772, 21.882], [-22.727, 12.81, 23.68], [-22.726, 12.804, 20.063], [-13.567, -6.667, 16.934], [-11.24, -4.065, 16.92], [-15.281, -0.56, 16.879], [-8.873, -1.484, 16.917], [-12.952, 2.064, 16.923], [-6.531, 1.076, 16.914], [-10.653, 4.684, 16.886], [0.058, -0.05, 16.931], [-4.169, 3.572, 16.853], [-8.29, 7.24, 16.835], [-1.758, 6.072, 16.83], [-5.85, 9.711, 16.857], [-0.879, 3.003, 16.114], [-14.45, -3.624, 16.092], [-2.602, 9.165, 16.091], [-12.086, -1.016, 16.07], [-16.171, 2.538, 16.098], [-9.75, 1.574, 16.081], [-13.868, 5.134, 16.099], [-3.231, 0.513, 16.116], [-7.413, 4.133, 16.096], [-7.993, -4.528, 16.099], [-5.022, 6.644, 16.115], [-5.608, -1.965, 16.101], [-14.745, -7.917, 13.944], [-12.386, -5.363, 13.944], [-16.514, -1.788, 13.944], [-10.027, -2.809, 13.944], [-14.155, 0.766, 13.944], [-7.667, -0.255, 13.944], [-11.796, 3.32, 13.944], [-4.718, 10.982, 13.944], [-5.308, 2.298, 13.944], [-9.437, 5.874, 13.944], [-2.949, 4.852, 13.944], [-7.078, 8.428, 13.944], [-2.064, 1.788, 13.072], [-15.63, -4.852, 13.072], [-3.834, 7.917, 13.072], [-13.27, -2.298, 13.072], [-17.399, 1.277, 13.072], [-10.911, 0.255, 13.072], [-15.04, 3.831, 13.072], [-4.424, -0.766, 13.072], [-8.552, 2.809, 13.072], [-12.681, 6.385, 13.072], [-6.193, 5.363, 13.072], [-6.783, -3.32, 13.072], [-3.539, 12.259, 10.994], [-13.565, -6.64, 10.994], [-1.769, 6.129, 10.994], [-11.206, -4.086, 10.994], [-15.335, -0.511, 10.994], [-8.847, -1.532, 10.994], [-12.976, 2.043, 10.994], [-5.898, 9.705, 10.994], [-6.488, 1.022, 10.994], [-10.616, 4.597, 10.994], [-4.129, 3.576, 10.994], [-8.257, 7.151, 10.994], [-3.244, 0.511, 10.096], [-0.885, 3.065, 10.096], [-5.013, 6.64, 10.096], [-14.45, -3.576, 10.096], [-2.654, 9.194, 10.096], [-12.091, -1.022, 10.096], [-16.22, 2.554, 10.096], [-5.603, -2.043, 10.096], [-9.732, 1.532, 10.096], [-13.86, 5.108, 10.096], [-7.372, 4.086, 10.096], [-7.962, -4.597, 10.096], [-4.718, 10.982, 8.012], [-14.745, -7.917, 8.012], [-2.949, 4.852, 8.012], [-12.386, -5.363, 8.012], [-16.514, -1.788, 8.012], [-10.027, -2.809, 8.012], [-14.155, 0.766, 8.012], [-7.078, 8.428, 8.012], [-7.667, -0.255, 8.012], [-11.796, 3.32, 8.012], [-5.308, 2.298, 8.012], [-9.437, 5.874, 8.012], [-4.424, -0.766, 7.144], [-2.064, 1.788, 7.144], [-6.193, 5.363, 7.144], [-15.63, -4.852, 7.144], [-3.834, 7.917, 7.144], [-13.27, -2.298, 7.144], [-17.399, 1.277, 7.144], [-6.783, -3.32, 7.144], [-10.911, 0.255, 7.144], [-15.04, 3.831, 7.144], [-8.552, 2.809, 7.144], [-12.681, 6.385, 7.144]]}}], "run_times": ["starting structure from the learned potential PET-MAD, 2 runs (135 to 159 atoms): 55 to 60 s each on 16 vCPUs (AMD EPYC).", "r²SCAN+rVV10 relaxation in our DFT code, 2 runs (135 to 159 atoms): 882 to 1,404 s each on 60 vCPUs (AMD EPYC).", "r²SCAN+rVV10 single point in our DFT code, 2 runs (135 to 159 atoms): 201 to 363 s each on 60 vCPUs (AMD EPYC).", "r²SCAN+rVV10 single points on the whole and its two parts in our DFT code, 2 runs (135 to 159 atoms): 198 to 348 s each on 60 vCPUs (AMD EPYC)."]}